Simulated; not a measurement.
{"formula": "Sr2Pb2CuFeO6", "space_group": "Pnc2", "property": "spontaneous polarisation and its reversal", "method": {"name": "r²SCAN+U (U = 2.5 eV on Fe), by the Berry phase along a path from a relaxed non-polar structure, at 0 K", "program": "The DFT code, with our own scripts for that structure, the path, the branch and the barrier", "known_error": "In our tests on 22 ferroelectric phases, the polarisation at 0 K was typically 28% from the one measured at finite temperature and usually too high, by half or more in all five with barriers under 5 meV per atom. At worst it was 6.6 times the measured one in SrBi₂Ta₂O₉ and 3.5 times in Sn₂P₂S₆, or 1.9 and 2.3 times other published values, which we took up only after seeing those misses. No measurement tests the barrier or the field."}, "notes": ["The polarisation is the change from the reference, a non-polar structure halfway to the reversed crystal, on the one branch that the Berry phase follows over 7 points of a path from there to the crystal, which are interpolated and not relaxed. It is the charge that this route carries, and one that moves other atoms, or turns whole molecules, can give another size or the opposite sign.", "The reference was relaxed with its symmetry held, and is given with its own axes, origin and order of sites.", "The shifts of the crystal's sites run from the reference to the crystal, and are measured from the mean of the O atoms.", "The reference is the top of the path. Another route could be easier.", "The ideal field comes from the path's steepest slope of the energy against the polarisation, with the whole crystal turning over at once. Real crystals switch at far lower fields, by moving the walls between domains, if they don't break down first.", "References were sought only in the cell of the crystal's magnetic order. An antipolar order that needs a larger cell wasn't tried, and could lie far lower, even below the crystal.", "Where a cation has a lone pair, as Pb, Bi and Sn can, r²SCAN can greatly overstate the polar distortion, as it did in PbTiO₃ and Sn₂P₂S₆.", "The values leave out spin–orbit coupling.", "The remaining notes are on the crystal's structure and ground state.", "r²SCAN binds monovalent Cu in oxides too weakly against divalent Cu and the metal, by about 0.1 eV for each Cu atom in our test against measurement. So it makes Cu₂O unstable against CuO and Cu, though the real one is stable.", "In our tests on oxides, the gap in r²SCAN with a U missed measured ones by 0.5 eV on average, and was about as often too wide as too narrow.", "With spin–orbit coupling a gap in r²SCAN+U is usually too narrow, so it needn't be nearer the real one than the gap without.", "r²SCAN+U can choose the wrong magnetic order, or give one to a crystal that really has none."], "caution": "The crystal's structure or ground state is in some doubt; see the notes after the results.", "values": {"spontaneous_polarisation_μC_per_cm2": 15.4, "switching_barrier_upper_bound_meV_per_atom": 2.2, "polar_well_depth_upper_bound_meV_per_atom": 2.2, "ideal_switching_field_upper_bound_MV_per_cm": 2.3, "its_components_along_the_axes_μC_per_cm2": {"c": -15.4}, "quanta_between_branches_μC_per_cm2": {"c": 23.6}, "shifts_along_the_polarisation_Å": {"Sr": 0.08, "Pb": 0.15, "Cu": -0.07, "Fe": 0.09, "O1": -0.17, "O2": 0.09, "O3": 0.09}, "reference_band_gap_eV": 1.52, "reference_energy_above_the_crystal_meV_per_atom": 2.2, "reference_structure": {"space_group": "Pmna", "cell": {"a": 5.443, "b": 12.215, "c": 5.577}, "sites": [["Sr", "4h", 0, 0.3572, 0.0009], ["Pb", "4h", 0, 0.1455, 0.514], ["Cu", "2a", 0, 0, 0], ["Fe", "2c", 0.5, 0.5, 0], ["O", "4g", 0.25, 0.5018, 0.25], ["O", "4h", 0, 0.1464, 0.9247], ["O", "4h", 0, 0.322, 0.4919]]}}, "structure": {"cell": {"a": 12.217, "b": 5.567, "c": 5.482}, "sites": [["Sr", "4c", 0.3577, -0.0005, 0], ["Pb", "4c", 0.1461, 0.0118, 0.4881], ["Cu", "2a", 0, 0, 0.0276], ["Fe", "2b", 0.5, 0, 0.4991], ["O", "4c", 0.1463, 0.0785, 0.0463], ["O", "4c", 0.3226, -0.0085, 0.4992], ["O", "4c", 0.4981, 0.2499, 0.2489]], "relaxed_in": "r²SCAN+U (U = 2.5 eV on Fe)", "starting_structure": "a measured one from the Crystallography Open Database"}, "ground_state": {"method": "r²SCAN+U", "program": "dft", "energy_above_hull_meV_per_atom": 5, "magnetic_order": "antiferromagnetic"}, "notes_on_the_results": {"notes": ["The path has a gap at every point that was calculated.", "Another reference, in space group P4/mmm, lies 18.4 meV per atom above the crystal. Its unrelaxed path's barrier is 18.4 meV per atom. It gives the same polarisation.", "The remaining notes are on the crystal's structure and ground state.", "The ground state's band edges weren't searched for again with spin–orbit coupling, so its gap with that may be too wide."]}, "run_times": {"this_property": ["r²SCAN+U relaxation, 2 runs (48 atoms, 18 k-points, spin-polarised): 2.0 min (5 steps) and 2.2 min (7 steps) on 16 vCPUs (Intel Xeon).", "r²SCAN+U single point, 3 runs (spin-polarised): from 24 s (24 atoms, 100 k-points) to 59 s (48 atoms, 50 k-points) on 16 vCPUs, summing to 1.8 min.", "r²SCAN+U single point with band energies, 7 runs (spin-polarised): from 18 s (24 atoms, 100 k-points, bands at 23 k-points) to 3.2 min (48 atoms, 50 k-points, bands at 17 k-points) on 16 vCPUs, summing to 10 min.", "r²SCAN+U single point with Berry-phase polarisation, 13 runs (48 atoms, 50 k-points, spin-polarised): 47 s to 3.4 min each on 16 vCPUs, summing to 23 min.", "Together these used 10 vCPU-hours."]}}